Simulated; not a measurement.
{"material": "amorphous SiO₂/largely crystalline HfO₂ with an oxide layer of 75% Ac and 25% Ce", "family": "dipole layers between amorphous silica and largely crystalline hafnia", "design": {"dopant": "Ac", "codopant": "Ce", "share": 25}, "added_cations_1e14_per_cm2": {"Ac": 5.44, "Ce": 1.81}, "method": "Learned potentials made this structure. NEP89 quenched the two films, and PET-MAD relaxed them, and then, with every mass set to 25 u, melted the middle of the stack at 5000 K, held it at 3200 K for 4.5 ps, cooled it to 1400 K in 9 ps and then to 100 K, and relaxed it. r²SCAN at 500 eV (PAW, Γ point, dipole correction) then relaxed it for up to 12 steps, towards 0.12 eV/Å. Atoms tagged 0 stayed where the potentials put them, and those tagged 2 moved as one body. The undoped stacks' and crystalline oxides' values were calculated beforehand in the DFT code, with the same PAW files. A threshold shift is the vacuum step of a blank, which is the same stack with a layer of HfO₂, less this stack's.", "check_against_measurements": "This method missed its check: for six elements, differences between mean shifts were 0.32 V off, where 0.25 was allowed and predicting no change gives 0.44. That supports a large change's direction, and not its size. The other quantities are unchecked. No measured shift was compared for Ac. No measured shift was compared for Ce.", "limits": "There is no silicon channel, gate metal or fixed charge, and the layer was put at the interface by hand. The potentials have no explicit long-range electrostatics. PET-MAD's energies favour large dipoles more than r²SCAN's do, so it probably exaggerates differences between layers. The slab's free faces can set its gap. The melt's height is fixed by an assumed volume for each oxide, which the added thickness mostly repeats.", "note": "This is one small glass. Its step scatters from glass to glass by 0.6 to 1.2 V, depending on the layer, so only the mean of many is a prediction. A state's shares are as the DFT code divides it among the atoms, and another division would give other shares.", "zero_of_the_shifts": "The blank only adds HfO₂ to HfO₂, which should shift nothing, yet its vacuum step lies 0.26 ± 0.05 V from that of the stack with no layer, for an unknown cause. So the zero of these shifts is unsure by about that much, and those from the blank were mostly more negative than the measured ones.", "threshold_shift_of_all_cells_V": {"mean": -0.518, "standard_error": 0.067, "cells": 126, "mean_from_the_stack_with_no_layer": -0.249}, "r2SCAN": {"vacuum_step_hafnia_less_silica_eV": -1.206, "slab_gap_eV": 1.726, "highest_filled_state_shares": {"O": 0.93, "Si": 0.0, "Hf": 0.02, "Ac": 0.03, "Ce": 0.02}, "lowest_empty_state_shares": {"O": 0.04, "Si": 0.0, "Hf": 0.0, "Ac": 0.0, "Ce": 0.96}, "threshold_shift_V": -0.722, "largest_force_left_eV_per_angstrom": 0.104, "dopants": {"Ac": {"effective_coordination_number": 6.06, "oxygen_bond_angstrom": 2.578, "share_of_its_oxygens_on_Si": 0.48, "share_of_its_oxygens_on_Hf": 0.44}, "Ce": {"effective_coordination_number": 5.29, "oxygen_bond_angstrom": 2.267, "share_of_its_oxygens_on_Si": 0.25, "share_of_its_oxygens_on_Hf": 0.58}}, "Si_O_Si_bridges": 43, "oxygens_on_one_Si": 11, "O_O_bonds": 0}, "structure_from_the_learned_potentials": {"cell_angstrom": [10.5, 10.5, 30.0], "elements": "O O O O Si O O Si Si Si O O Si O O O O Si Si O O O O O Si Si O Si O O O O O Si Si Si O Si Si Si Si O O O O O O Si O O O O O O O O O O Si Si Si O O Si O O Si O O O Si O O O O O Hf O O Hf O O O O Hf O O O O O O O Hf O Hf O Hf O O Hf O O Hf Hf Hf Hf O Hf Hf O O Hf O O Hf O O O O O O Hf Hf O Hf O O O O O Hf Hf Hf O O Hf O Hf O O Hf O O O O O O Ac Ce O Ac O O O Ac O O Ce Ac O O Ac O O Ac", "tags": "101101000001100010010001011001010111111110001101100101011110111010010001211112222122122111112211122211121112211212122121211121121212222212211222111111111111111111111", "positions_angstrom": [[2.119, 6.916, 10.632], [8.428, 9.501, 7.524], [1.149, 2.402, 9.774], [4.681, 6.02, 12.756], [6.46, 1.243, 6.048], [6.776, 9.396, 12.274], [7.334, 5.438, 5.765], [0.918, 10.482, 6.562], [5.293, 10.36, 8.293], [8.407, 6.592, 6.223], [3.147, 2.494, 6.131], [9.18, 5.124, 12.97], [7.588, 8.276, 11.404], [2.041, 4.934, 6.101], [6.105, 4.55, 8.015], [6.341, 0.931, 7.64], [5.222, 0.109, 9.88], [0.314, 2.493, 8.375], [7.405, 8.448, 8.22], [2.003, 9.437, 10.07], [0.814, 1.424, 7.284], [8.409, 8.034, 5.393], [5.873, 8.886, 7.831], [4.868, 5.307, 10.186], [0.693, 5.272, 6.969], [5.838, 1.432, 10.589], [2.8, 2.269, 11.626], [3.574, 0.929, 6.176], [9.287, 2.164, 8.768], [5.341, 2.764, 9.796], [3.861, 0.274, 7.652], [3.196, 0.767, 13.702], [2.281, 0.068, 5.664], [0.527, 9.344, 9.331], [2.798, 8.343, 10.983], [0.17, 4.996, 12.327], [9.62, 1.797, 16.044], [0.794, 6.532, 9.766], [9.051, 1.306, 10.107], [8.122, 2.37, 15.721], [1.971, 10.287, 13.189], [7.872, 6.982, 7.715], [10.147, 10.115, 5.614], [5.003, 0.852, 5.378], [5.318, 1.603, 12.115], [10.406, 7.887, 9.662], [0.218, 3.897, 7.634], [3.863, 2.048, 12.824], [0.83, 3.522, 12.405], [9.927, 5.966, 6.198], [1.153, 6.205, 8.196], [6.697, 6.849, 11.498], [7.592, 0.254, 5.388], [2.684, 8.976, 12.482], [3.555, 4.084, 8.142], [4.235, 3.316, 13.739], [4.377, 7.918, 10.835], [7.755, 3.957, 15.817], [1.092, 2.203, 11.443], [6.264, 4.364, 6.383], [5.081, 6.494, 11.267], [9.9, 10.402, 9.865], [1.075, 5.93, 13.331], [4.898, 4.13, 9.055], [9.722, 1.976, 11.411], [6.743, 2.852, 5.933], [3.355, 4.049, 6.516], [0.097, 5.419, 10.715], [0.94, 9.397, 7.766], [4.732, 4.597, 5.828], [8.635, 9.6, 5.915], [7.592, 8.584, 9.816], [4.545, 9.547, 22.807], [0.817, 7.911, 19.946], [7.775, 9.311, 15.138], [6.054, 8.055, 20.458], [7.219, 2.363, 20.48], [7.314, 0.8, 24.566], [2.016, 9.545, 22.6], [0.774, 2.547, 24.189], [7.314, 7.803, 24.578], [0.433, 2.778, 18.768], [7.314, 4.296, 24.573], [4.87, 4.301, 24.615], [4.485, 7.692, 19.286], [4.87, 7.795, 24.618], [4.549, 2.549, 22.802], [8.513, 7.825, 20.964], [8.518, 0.787, 20.949], [0.75, 0.658, 20.159], [0.472, 9.611, 17.733], [1.392, 7.325, 16.334], [6.019, 2.548, 24.195], [9.792, 9.546, 22.81], [4.173, 4.362, 18.795], [3.111, 4.344, 20.789], [4.436, 1.082, 19.269], [4.872, 0.799, 24.618], [7.265, 6.056, 22.617], [6.017, 9.547, 24.198], [5.18, 9.786, 15.222], [8.334, 5.812, 18.929], [6.57, 10.014, 16.758], [0.769, 6.048, 24.191], [1.714, 2.533, 20.402], [1.879, 9.528, 20.472], [5.511, 8.154, 17.588], [3.431, 7.797, 23.086], [6.013, 6.048, 24.198], [8.395, 2.682, 18.918], [4.522, 4.736, 16.892], [8.678, 7.799, 23.1], [3.066, 2.557, 18.836], [7.264, 9.549, 22.613], [7.262, 6.256, 20.534], [4.548, 6.049, 22.798], [10.126, 4.301, 24.62], [0.534, 4.279, 20.875], [2.067, 7.8, 24.564], [5.626, 5.765, 19.397], [9.794, 6.051, 22.805], [1.764, 6.034, 20.431], [7.483, 9.564, 20.432], [3.179, 0.863, 20.936], [3.434, 4.298, 23.083], [3.319, 9.45, 19.028], [5.54, 2.924, 19.47], [2.021, 2.55, 22.6], [3.184, 7.729, 20.998], [2.067, 4.294, 24.558], [9.679, 4.279, 19.385], [3.436, 0.798, 23.084], [8.682, 4.299, 23.098], [10.127, 0.799, 24.618], [9.796, 2.551, 22.806], [0.772, 9.545, 24.19], [8.169, 4.293, 20.97], [8.684, 0.798, 23.095], [2.067, 0.795, 24.554], [4.855, 0.379, 17.518], [0.157, 7.535, 17.842], [2.018, 6.054, 22.605], [10.125, 7.796, 24.622], [7.269, 2.553, 22.612], [0.512, 5.696, 18.744], [7.472, 1.244, 10.536], [3.119, 6.204, 18.877], [3.0, 9.279, 16.294], [5.767, 8.248, 13.983], [1.021, 9.703, 14.359], [8.965, 0.212, 13.401], [7.905, 9.806, 18.466], [0.988, 0.68, 12.245], [7.01, 6.459, 14.554], [6.968, 4.355, 13.367], [7.813, 2.124, 14.102], [4.016, 7.459, 15.05], [9.823, 0.908, 18.188], [9.778, 7.3, 14.432], [9.114, 7.144, 16.701], [8.983, 8.255, 12.237], [6.868, 5.969, 16.952], [7.201, 1.386, 16.613], [6.047, 0.57, 20.371], [3.151, 5.354, 14.692]]}, "structure_after_r2SCAN": {"cell_angstrom": [10.5, 10.5, 30.0], "elements": "O O O O Si O O Si Si Si O O Si O O O O Si Si O O O O O Si Si O Si O O O O O Si Si Si O Si Si Si Si O O O O O O Si O O O O O O O O O O Si Si Si O O Si O O Si O O O Si O O O O O Hf O O Hf O O O O Hf O O O O O O O Hf O Hf O Hf O O Hf O O Hf Hf Hf Hf O Hf Hf O O Hf O O Hf O O O O O O Hf Hf O Hf O O O O O Hf Hf Hf O O Hf O Hf O O Hf O O O O O O Ac Ce O Ac O O O Ac O O Ce Ac O O Ac O O Ac", "tags": "101101000001100010010001011001010111111110001101100101011110111010010001211112222122122111112211122211121112211212122121211121121212222212211222111111111111111111111", "positions_angstrom": [[2.081, 6.908, 10.653], [8.428, 9.501, 7.524], [1.177, 2.395, 9.737], [4.57, 6.098, 12.669], [6.46, 1.243, 6.048], [6.745, 9.38, 12.224], [7.334, 5.438, 5.765], [0.918, 10.482, 6.562], [5.293, 10.36, 8.293], [8.407, 6.592, 6.223], [3.147, 2.494, 6.131], [9.082, 4.953, 12.805], [7.551, 8.257, 11.368], [2.041, 4.934, 6.101], [6.105, 4.55, 8.015], [6.341, 0.931, 7.64], [5.213, 0.111, 9.875], [0.314, 2.493, 8.375], [7.405, 8.448, 8.22], [1.987, 9.426, 10.047], [0.814, 1.424, 7.284], [8.409, 8.034, 5.393], [5.873, 8.886, 7.831], [4.831, 5.3, 10.163], [0.693, 5.272, 6.969], [5.854, 1.424, 10.57], [2.84, 2.258, 11.55], [3.574, 0.929, 6.176], [9.287, 2.164, 8.768], [5.371, 2.77, 9.788], [3.861, 0.274, 7.652], [3.201, 0.79, 13.635], [2.281, 0.068, 5.664], [0.51, 9.328, 9.324], [2.788, 8.337, 10.941], [0.096, 4.911, 12.226], [9.556, 1.788, 15.96], [0.776, 6.515, 9.758], [9.058, 1.291, 10.093], [8.043, 2.317, 15.603], [1.999, 10.299, 13.11], [7.872, 6.982, 7.715], [10.147, 10.115, 5.614], [5.003, 0.852, 5.378], [5.347, 1.61, 12.095], [10.389, 7.87, 9.648], [0.218, 3.897, 7.634], [3.875, 2.05, 12.766], [0.874, 3.495, 12.348], [9.927, 5.966, 6.198], [1.153, 6.205, 8.196], [6.646, 6.845, 11.415], [7.592, 0.254, 5.388], [2.745, 8.98, 12.442], [3.555, 4.084, 8.142], [4.246, 3.33, 13.661], [4.356, 7.932, 10.697], [7.647, 3.888, 15.724], [1.129, 2.174, 11.389], [6.264, 4.364, 6.383], [5.033, 6.519, 11.193], [9.885, 10.383, 9.84], [0.932, 5.898, 13.223], [4.898, 4.13, 9.055], [9.746, 1.943, 11.389], [6.743, 2.852, 5.933], [3.355, 4.049, 6.516], [0.067, 5.348, 10.619], [0.94, 9.397, 7.766], [4.732, 4.597, 5.828], [8.635, 9.6, 5.915], [7.599, 8.606, 9.797], [4.302, 9.497, 22.603], [0.605, 7.854, 19.795], [7.609, 9.217, 15.051], [5.843, 7.998, 20.306], [7.001, 2.304, 20.285], [7.071, 0.751, 24.362], [1.773, 9.495, 22.397], [0.531, 2.498, 23.985], [7.071, 7.753, 24.374], [0.234, 2.739, 18.581], [7.071, 4.246, 24.369], [4.628, 4.251, 24.411], [4.292, 7.641, 19.123], [4.628, 7.745, 24.414], [4.307, 2.5, 22.598], [8.303, 7.768, 20.769], [8.29, 0.725, 20.765], [0.524, 0.628, 19.994], [0.346, 9.588, 17.64], [1.19, 7.252, 16.174], [5.776, 2.498, 23.991], [9.55, 9.497, 22.606], [3.964, 4.308, 18.645], [2.888, 4.29, 20.618], [4.223, 1.027, 19.068], [4.629, 0.75, 24.414], [7.022, 6.006, 22.414], [5.775, 9.497, 23.995], [5.051, 9.741, 15.059], [8.1, 5.724, 18.748], [6.416, 9.955, 16.604], [0.526, 5.998, 23.987], [1.499, 2.491, 20.206], [1.662, 9.493, 20.249], [5.367, 8.171, 17.489], [3.188, 7.748, 22.882], [5.771, 5.999, 23.995], [8.2, 2.608, 18.755], [4.334, 4.647, 16.766], [8.435, 7.749, 22.896], [2.851, 2.514, 18.648], [7.021, 9.499, 22.41], [7.052, 6.2, 20.338], [4.305, 6.0, 22.595], [9.883, 4.252, 24.416], [0.308, 4.236, 20.696], [1.824, 7.751, 24.361], [5.403, 5.727, 19.235], [9.551, 6.001, 22.602], [1.543, 5.99, 20.234], [7.262, 9.501, 20.24], [2.955, 0.816, 20.744], [3.191, 4.249, 22.879], [3.144, 9.432, 18.843], [5.32, 2.87, 19.325], [1.778, 2.5, 22.397], [2.969, 7.701, 20.804], [1.824, 4.245, 24.354], [9.47, 4.226, 19.195], [3.193, 0.748, 22.88], [8.439, 4.25, 22.894], [9.884, 0.749, 24.414], [9.554, 2.502, 22.602], [0.53, 9.495, 23.986], [7.958, 4.233, 20.785], [8.441, 0.749, 22.891], [1.824, 0.746, 24.35], [4.695, 0.392, 17.317], [-0.014, 7.503, 17.677], [1.775, 6.004, 22.401], [9.882, 7.746, 24.418], [7.026, 2.504, 22.408], [0.303, 5.644, 18.561], [7.48, 1.226, 10.516], [2.911, 6.156, 18.708], [2.866, 9.239, 16.149], [5.668, 8.176, 13.872], [1.054, 9.762, 14.296], [8.983, 0.124, 13.341], [7.776, 9.758, 18.313], [1.037, 0.638, 12.119], [6.96, 6.389, 14.388], [6.819, 4.214, 13.24], [7.773, 2.043, 13.999], [4.034, 7.342, 15.052], [9.613, 0.845, 18.029], [9.522, 7.071, 14.328], [8.902, 7.131, 16.64], [8.948, 8.195, 12.177], [6.625, 5.911, 16.775], [7.169, 1.292, 16.506], [5.835, 0.501, 20.141], [2.974, 5.32, 14.571]]}, "run_times": ["melt and quench of 2 cells with the learned potential PET-MAD, 64 runs (165 atoms): 2,107 to 7,137 s each on 4 vCPUs (AMD EPYC, Intel Xeon).", "r²SCAN relaxation, 128 runs (165 atoms): 450 to 18,720 s each on 16 vCPUs (AMD EPYC, Intel Xeon).", "HSE06 single point, 4 runs (165 atoms): 809 to 3,202 s each on 16 vCPUs (AMD EPYC, Intel Xeon)."]}